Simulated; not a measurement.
{"formula": "BaSrPt", "space_group": "C2/m", "property": "Bader charges", "method": {"name": "r²SCAN+rVV10, with Bader's analysis of the density", "program": "our DFT code", "known_error": "In our tests on over 100 crystals, our DFT code's and VASP's mean charges of an element differed by 0.01 e in the median, and by about 0.3 e at most, in perchlorates, where our DFT code's match a calculation with all the electrons."}, "notes": ["A Bader charge is not an oxidation state: in a salt it's usually smaller, and in an alloy it also counts how the atoms share the space.", "Our own script averages the atoms' charges, and gives any maximum of the density on a bond between two like atoms of a non-metal or metalloid to those atoms.", "Electrons between the atoms, as in an electride, count as an atom's unless the density has a maximum there.", "The values leave out spin–orbit coupling."], "caution": "The crystal's structure or ground state is in some doubt; see the notes after the results.", "structure": {"cell": {"a": 16.457, "b": 4.435, "c": 7.704, "beta": 118.11}, "sites": [["Ba", "4i", 0.1324, 0, 0.3009], ["Sr", "4i", 0.3596, 0, 0.1946], ["Pt", "4i", 0.2504, 0, 0.7521]], "relaxed_in": "r²SCAN+rVV10", "starting_structure": "a calculated one from the Alexandria database"}, "values": {"mean_charges_e": {"Ba": 0.96, "Sr": 0.89, "Pt": -1.85}, "mean_basin_volumes_Å3": {"Ba": 40.0, "Sr": 39.0, "Pt": 45.0}}, "ground_state": {"method": "r²SCAN+rVV10", "program": "our DFT code", "energy_above_hull_meV_per_atom": 32, "magnetic_order": "none"}, "notes_on_the_results": {"notes": ["The remaining notes are on the crystal's structure and ground state.", "Learned potentials relaxed some other structures of this formula and put them higher, and DFT didn't calculate them, so one may still be lower."]}, "run_times": {"this_property": ["Our DFT code, r²SCAN+rVV10 single point with Bader charges (6 atoms, 384 k-points): 23 s on 16 vCPUs (Intel Xeon)."]}}